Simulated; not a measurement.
{"property": "formation energy and charge levels of a defect in a 2D semiconductor or insulator", "host": "monolayer ZrS₂ (1T)", "formula": "ZrS2", "defect": "Br on a site of S", "symbol": "Br_S", "series": ["Atoms on a site of S, in monolayer ZrS₂, with what is put in changing", "Monolayers with Br on the site of an anion, with the host changing"], "method": "Plane-wave PAW DFT in our DFT code, on a free-standing monolayer that repeats only in its plane, with no symmetry and no vibrations. r²SCAN+rVV10 made 43 rough relaxations in a cell of 36 sites at one k-point, from different sites, remade bonds, random moves and net spins, and from the lowest neutral shapes among 120 relaxations in the learned potential PET-MAD and in another. r²SCAN+rVV10 relaxed the lowest few at each charge in the main cell of 108 sites at Γ, and HSE06, which has no dispersion here, relaxed the lowest few of those, and each charge's shape at the next. r²SCAN+rVV10 also tried HSE06's lowest. rev-vdW-DF2 relaxed only r²SCAN+rVV10's lowest, or failing that HSE06's. Each of these three functionals has its own lattice, which is held. Forces were brought under 0.025 eV/Å. The charges from −2 to +2 were tried. The screened hybrid is a single point on HSE06's structure. It is r²SCAN with a share of exact exchange that follows the sheet's calculated screening, from 9% at short range to 100% at long range. Spin–orbit coupling is only in the values that name it, which are single points with any moment along the normal. Each listed charge's lowest state in the main cell was tested by our DFT code's search for lower electronic states. A charged cell is corrected to a lone defect by our own form of the dielectric-slab correction (after Komsa and others, Phys. Rev. X 4, 031044), with r²SCAN+rVV10's static polarisabilities and the far atoms' potentials.", "lab_check_and_known_error": "This kind missed its lab check for levels, sites and ionisation energies, and passed it for the type of doping. The levels were measured by tunnelling in Mo and W dichalcogenides on substrates, while these sheets are free, and are themselves uncertain by 0.1 to 0.35 eV. With spin–orbit shifts added, HSE06's one-electron levels missed 21 measured depths by 0.30 eV on average (14% of the gap, against a mark of 10%), mostly by being shallower, and ordered 87% of clearly different pairs rightly. Its charge transition levels missed 12 by 0.29 eV (15%), the screened hybrid's by 0.27 (14%), and both ordered only 55% rightly. HSE06 had the measured type of doping in 24 of 26 cases, and the site, shape or spin in 10 of 14, some of them measured on thicker crystals, and two hosts' ionisation energies missed by 3% on average. Before doubtful measurements were set aside those were 25 of 29, 10 of 15 and, for three hosts, 6%. No formation energy was checked against a measurement. In r²SCAN+rVV10, and mostly in Mo and W dichalcogenides, a cell about twice as large moved formation energies and levels by 0.02 eV on average (under 1% of the mean energy or gap), though a shallow carrier's can move by 0.2. In that functional VASP repeated 49 formation energies to 0.02 eV on average (0.7% of their mean size), and 99 levels to under 0.01 eV (0.3% of the gap). In 59 cases from across this kind, a search with three times the starts found an HSE06 state that was over 0.1 eV lower (4% of a typical gap) at 10 of 195 charges, by up to 0.85 eV, though at none in a Mo or W dichalcogenide.", "definitions": "A defect counts as named while its guests stay near their sites and no other atom leaves its own by most of a bond. Other defects of the same atoms, such as swaps, weren't searched in full. Charge transition levels are thermodynamic, between the lowest shapes and spins found at each charge, and include the weakly screened energy of charging a sheet in vacuum. Of the band gaps, only the screened hybrid's and G₀W₀'s have that energy too, so a level just beyond another method's edge (a negative depth) can be inside a free sheet's gap. The screened hybrid's depths can be a few tenths of an eV too large, as its gap is mostly wider than G₀W₀'s and lacks spin–orbit coupling. A substrate or a dielectric would narrow the gap, and make donors and acceptors shallower. A carrier spreads over the cell if its mean weight on the outer half of the atoms is over 60% of that on all. A charge that is only such a carrier isn't counted, and a method that doesn't hold a charge has no value for its levels. A defect that is positive at mid-gap acts as a donor, and one that is negative as an acceptor, while a neutral one may still be a deep trap. There two charges are given where a level lies within 0.1 eV, and a neutral defect's spread carrier counts as given up. The screening length is 2π times the in-plane polarisability. One-electron levels are Kohn–Sham eigenvalues above that method's valence band, aligned by the far atoms with no charge correction. They're among the ten bands on either side of the last filled one, less those that spread over the cell. Without spin or spin–orbit coupling each holds two electrons. HSE06's solid reservoirs have r²SCAN+rVV10's cells, which are scaled to its own minimum unless they hold layers, chains or molecules. In a limit that is rich in one of the host's elements, the monolayer sets the other's, and no further compound is considered. A method in which the monolayer is unstable against its elements has no such limits. Heights count from the bent sheet, and nearest atoms are in Å from the defect's middle, with z along the normal. Moments are Hirshfeld's. A small v is a vacancy.", "notes": ["At the charge +2, r²SCAN+rVV10 didn't hold a further hole at the defect.", "At the charge -1, r²SCAN+rVV10 didn't hold a further electron at the defect.", "At the charge -2, r²SCAN+rVV10 didn't hold a further electron at the defect."], "host_values": {"lattice_constants_Å": {"HSE06": [3.678], "r²SCAN+rVV10": [3.678], "rev-vdW-DF2": [3.664]}, "bonds_in_HSE06_Å": {"Zr–S": [2.56]}, "band_gap_eV": {"HSE06": 2.05, "screened hybrid": 2.86, "r²SCAN+rVV10": 1.54, "rev-vdW-DF2": 1.14, "r²SCAN+rVV10 with spin–orbit coupling": 1.49, "G₀W₀ from r²SCAN, on HSE06's structure": 2.77}, "valence_band_from_the_vacuum_eV": {"HSE06": -7.11, "screened hybrid": -7.51, "r²SCAN+rVV10": -6.8, "rev-vdW-DF2": -6.59, "r²SCAN+rVV10 with spin–orbit coupling": -6.76}, "static_screening_length_in_r²SCAN+rVV10_Å": 122.3, "carriers_trapped_by_the_perfect_sheet": {"about": "In the same cells and methods, the sheet with no defect was searched for a pair of holes or of electrons that traps itself, from joined atoms and broken bonds, and in HSE06 for a single carrier, from a few distortions. A positive depth means that they are lower trapped than in the band, and a negative one that the state is metastable. No barrier to trapping was calculated, and none of this was checked against a measurement.", "states": [{"carriers": "two holes", "structure_in_HSE06": "Of the host's atoms, these have drawn together: S–S from 3.68 to 2.08 Å. Of the host's atoms, these have drawn apart: S–Zr from 2.56 to 3.67 Å (×2). The sheet bends by 0.3 Å across the cell.", "transition": "(+2/0)", "above_the_valence_band_eV": {"HSE06": -0.04, "screened hybrid": 0.24, "r²SCAN+rVV10": -0.44}}]}, "formation_energy_eV_per_formula_unit": {"HSE06": -5.29, "r²SCAN+rVV10": -5.19, "rev-vdW-DF2": -4.7}}, "formation_energy_when_neutral_eV": {"caution": "Some of these results are doubtful; see the notes after them.", "from solid Br (Cmce) and α-S": {"HSE06": 0.31, "r²SCAN+rVV10": 0.18, "rev-vdW-DF2": 0.08}, "on the two limits": "They are lower bounds, since a guest's own compounds with the host's elements may form first, which can raise them by several eV.", "Zr-rich, with Br from solid Br (Cmce)": {"HSE06": -2.34, "r²SCAN+rVV10": -2.42, "rev-vdW-DF2": -2.27}, "S-rich, with Br from solid Br (Cmce)": {"HSE06": 0.31, "r²SCAN+rVV10": 0.18, "rev-vdW-DF2": 0.08}, "notes_on_the_results": {"caution": ["A carrier spreads over the cell, so this value depends on the cell's size. In r²SCAN+rVV10 it moves by +0.09 eV from Γ to the zone's boundary."]}}, "charge_with_the_Fermi_level_at_mid_gap": {"HSE06": "+1", "screened hybrid": "+1", "r²SCAN+rVV10": "+1", "rev-vdW-DF2": "+1"}, "charges_stable_within_the_gap": {"HSE06": [1, 0], "screened hybrid": [1, 0]}, "charge_transition_levels": [{"transition": "(+1/0)", "caution": "Some of these results are doubtful; see the notes after them.", "from_the_vacuum_eV": {"HSE06": -5.3, "screened hybrid": -5.3, "r²SCAN+rVV10": -5.47, "rev-vdW-DF2": -5.66, "r²SCAN+rVV10 with spin–orbit coupling": -5.47}, "above_the_valence_band_eV": {"HSE06": 1.8, "screened hybrid": 2.2, "r²SCAN+rVV10": 1.33, "rev-vdW-DF2": 0.94, "r²SCAN+rVV10 with spin–orbit coupling": 1.29}, "below_the_conduction_band_eV": {"HSE06": 0.25, "screened hybrid": 0.65, "r²SCAN+rVV10": 0.21, "rev-vdW-DF2": 0.2, "r²SCAN+rVV10 with spin–orbit coupling": 0.21}, "notes_on_the_results": {"caution": ["A carrier spreads over the cell, so this is a shallow, band-like level whose depth is mostly set by the cell's size, above all in the screened hybrid. In r²SCAN+rVV10 it moves by +0.07 eV from Γ to the zone's boundary."]}}], "agreement_of_the_methods": "HSE06, r²SCAN+rVV10 and rev-vdW-DF2 agree on the sign of the formation energy from the elements, and span 0.23 eV, or 74% of the largest. HSE06, screened hybrid, r²SCAN+rVV10 and rev-vdW-DF2 agree on its charge at mid-gap. From the vacuum, the 4 functionals' (+1/0) levels span 0.36 eV, or 18% of HSE06's gap.", "states": [{"charge": 1, "method": "HSE06", "net_spin_μB": 0, "structure": "One Br lies 0.23 Å outwards from a site of S, with 3 Zr at 2.87 Å.", "Bader_charges_e": ["Br -0.65"], "one_electron_levels_in_the_gap_eV": {"HSE06": [], "r²SCAN+rVV10 with spin–orbit coupling": []}, "charge_correction_eV": 0.45, "nearest_atoms": ["Br 0.00 0.00 1.62", "Zr 0.00 -2.27 -0.14", "Zr -1.97 1.13 -0.14", "Zr 1.96 1.14 -0.14", "S 0.00 2.09 -1.45", "S -1.81 -1.05 -1.45", "S 1.81 -1.05 -1.45", "S -1.82 -3.17 1.39", "S -1.84 3.16 1.39", "S 1.82 -3.17 1.38", "S -3.66 0.01 1.39", "S 3.66 0.01 1.39", "S 1.84 3.16 1.39"]}, {"charge": 0, "method": "HSE06", "net_spin_μB": 1, "structure": "One Br lies 0.24 Å outwards from a site of S, with 3 Zr at 2.87 Å.", "Bader_charges_e": ["Br -0.66"], "electrons_spread_over_the_cell": 1, "one_electron_levels_in_the_gap_eV": {"HSE06": [], "r²SCAN+rVV10 with spin–orbit coupling": []}, "nearest_atoms": ["Br 0.00 0.00 1.64", "Zr 1.97 1.14 -0.11", "Zr 0.00 -2.27 -0.11", "Zr -1.97 1.14 -0.11", "S 0.00 2.10 -1.42", "S -1.81 -1.04 -1.43", "S 1.81 -1.04 -1.43", "S -1.84 3.17 1.41", "S 1.82 -3.18 1.40", "S 1.84 3.17 1.41", "S -1.82 -3.18 1.40", "S -3.67 0.01 1.40", "S 3.67 0.01 1.40"]}], "run_times": ["r²SCAN+rVV10 single point in our DFT code (36 atoms): 11 s on 4 vCPUs (AMD EPYC).", "r²SCAN+rVV10 rough relaxations of the search, up to eight in turn, in our DFT code, 12 runs (36 atoms): 21 to 525 s each on 4 vCPUs (AMD EPYC, Intel Xeon).", "relaxations with a learned potential, and not DFT (36 atoms): 6 s on one shared H100.", "relaxations with the learned potential PET-MAD, and not DFT (36 atoms): 62 s on 16 vCPUs (AMD EPYC).", "r²SCAN+rVV10 single point in our DFT code, 4 runs (108 atoms): 29 to 120 s each on 16 vCPUs (AMD EPYC, Intel Xeon).", "r²SCAN+rVV10 relaxation in our DFT code, 5 runs (108 atoms): 56 to 472 s each on 16 vCPUs (AMD EPYC, Intel Xeon).", "HSE06 single point in our DFT code (108 atoms): 15 s on one H200.", "HSE06 relaxation in our DFT code, 2 runs (108 atoms): 14 to 17 s each on one H100.", "HSE06 search for a lower electronic state in our DFT code, 2 runs (108 atoms): 35 to 40 s each on one H100.", "r²SCAN+rVV10 search for a lower electronic state in our DFT code, 2 runs (108 atoms): 122 to 280 s each on 16 vCPUs (AMD EPYC, Intel Xeon).", "screened hybrid single point in our DFT code (108 atoms): 24 s on one H100.", "screened hybrid single point with a search for a lower electronic state in our DFT code, 2 runs (108 atoms): 47 to 108 s each on one H100.", "rev-vdW-DF2 single point in our DFT code (108 atoms): 21 s on 16 vCPUs (AMD EPYC).", "rev-vdW-DF2 relaxation with a search for a lower electronic state in our DFT code, 2 runs (108 atoms): 84 to 133 s each on 16 vCPUs (Intel Xeon).", "r²SCAN+rVV10 spin–orbit single point in our DFT code (108 atoms): 16 s on one H200.", "r²SCAN+rVV10 spin–orbit single point with a search for a lower electronic state in our DFT code, 2 runs (108 atoms): 25 to 28 s each on one H100."]}